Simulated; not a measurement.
{"formula": "MgV4Rh5", "space_group": "P4/mmm", "property": "optical response and colour of a metal", "method": {"name": "r²SCAN", "program": "dft", "known_error": "In our tests on 21 metals, its reflectance near 633 nm missed the measured one by 4 percentage points in the median, but by 19 to 28 in copper, TiN and AuAl₂, and in an earlier test by 38 in VN."}, "notes": ["The spectrum is that of independent particles, without local fields or spin–orbit coupling. The free electrons' damping isn't calculated, but taken as 0.1 eV. The transitions between bands are smeared by 0.1 eV, and their lifetimes, which would smooth peaks and dips, are left out.", "A reflectance is a flat surface's at normal incidence, and the colour is that of its mirror reflection in daylight. They and ε are means over polarisations. The film is free-standing and has that mean ε, and the sunlight is AM1.5G. The sphere is far smaller than the wavelength, and a value for a range is a mean over photon energy.", "These are the figures of the magnetic order that is given, and can change much with that order. The plasma energy and colour can be far off if the moments are false.", "The lowest plasmon is taken as the first energy at which ε₁ rises through zero with an ε₂ under 2, or under 5 if that zero is sharp. The strongest peak of energy loss can lie far higher. Over 8 eV ε₁ often grazes zero, so the plasmon can be many eV wide, and another zero could have counted. Its energy hasn't been tested against measurement.", "The remaining notes are on the crystal's structure and ground state.", "r²SCAN can give a metal moments that are too large, or that the real one lacks, and can choose the wrong order."], "caution": "The crystal's structure or ground state is in some doubt; see the notes after the results.", "structure": {"cell": {"a": 2.805, "c": 17.651}, "sites": [["Mg", "1a", 0, 0, 0], ["V", "2g", 0, 0, 0.1993], ["V", "2g", 0, 0, 0.3999], ["Rh", "1d", 0.5, 0.5, 0.5], ["Rh", "2h", 0.5, 0.5, 0.1085], ["Rh", "2h", 0.5, 0.5, 0.3012]], "relaxed_in": "r²SCAN", "starting_structure": "a calculated one from the Alexandria database"}, "values": {"unscreened_plasma_energy_of_free_electrons_eV": 4.62, "least_unscreened_plasma_energy_over_polarisations_eV": 3.66, "polarisation_of_plasmon_and_onset": "across c", "lowest_plasmon_eV": 10.76, "interband_onset_eV": null, "reflectance_percent": {"450 nm": 63, "550 nm": 63, "633 nm": 64, "650 nm": 64}, "permittivity_at_633_nm": {"ε1": -2.5, "ε2": 37}, "interband_ε2": {"0.5 eV": 56, "0.75 eV": 42, "1 eV": 46, "1.25 eV": 46, "1.5 eV": 44, "2 eV": 36, "3 eV": 21, "5 eV": 8.6}, "plasmonic_quality_−ε1/ε2_at_633_nm": 0.07, "colour_CIELAB": {"L*": 84, "a*": 0, "b*": 0, "C*": 1}, "sunlight_absorbed_by_an_opaque_piece_percent": 35, "daylight_through_a_10_nm_film_percent": 12, "width_of_hyperbolic_range_eV": 0.0, "absorption_of_a_small_sphere_in_water_um2_per_um3": {"400 to 700 nm": 9.4, "700 to 1350 nm": 3.2}, "mean_interband_ε2_from_800_to_2500_nm": 45}, "ground_state": {"method": "r²SCAN", "program": "dft", "energy_above_hull_meV_per_atom": 49, "magnetic_order": "antiferromagnetic", "kind_of_order_is_decided_in_this_method": false}, "notes_on_the_results": {"notes": ["The free electrons' plasma energy is 4.62 eV (5.0 across c and 3.7 along c). The plasmon is given for light polarised across c, where the crystal conducts best. That polarisation's ε₁ first rises through zero at 0.79 eV, but with an ε₂ of 45 that is too damped to count as a plasmon. The lowest zero that is sharp, or has little loss, is the plasmon at 10.76 eV.", "For light polarised across c, the ε₂ of the transitions between bands is already over 1 at 0.3 eV, the lowest energy that is looked at, so no onset is given. A clear window, in which it stays under 1 just above the plasmon, is looked for only where the plasmon lies under 5 eV.", "At 633 nm, depending on the polarisation, it reflects 66% across c and 59% along c, a contrast of 7 points.", "The absorption of a small sphere of it in water has no strong, clear peak between 0.5 and 5 eV, but rises to 54 μm² per μm³ by 5 eV. The sphere's plasmon needs ε₁ near −3.5 and a small ε₂.", "From 0.79 eV to 1.07 eV, ε₁ is negative for one polarisation and positive for another, and that is the widest of several such stretches. But to count as hyperbolic it has to be larger in size than ε₂ in both, and no such range is 0.05 eV wide. Within that stretch it comes nearest at 0.91 eV, where ε is 8.1 + 49i across c and −8.2 + 46i along c.", "The remaining notes are on the crystal's structure and ground state.", "The magnetic order is undecided, since the lowest states are too close to rank with confidence."]}, "run_times": {"this_property": ["r²SCAN single point with independent-particle optics (10 atoms, 676 k-points, 338-point k-mesh for the optics, 165 bands, k·p interpolation between the k-points, spin-polarised): 2.1 min on 16 vCPUs (AMD EPYC)."]}}